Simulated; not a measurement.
{"formula": "LaRh2PdB", "space_group": "P4/mmm", "property": "orbital make-up of the electronic states", "method": {"name": "r²SCAN, with Löwdin's projections of the states", "program": "our DFT code", "known_error": "In our tests on 61 crystals, our DFT code and VASP agreed within 0.05 eV on a centre and 1 point on a share nine times in ten, but another choice of orbitals often changes a share by 10 to 60% of itself, and typically moves a centre by 0.1 eV, or by 0.3 for an early metal's d and 0.7 for a metal's p."}, "notes": ["Our DFT code projects the states on free atoms' orbitals, made orthogonal by Löwdin's method, and our own script averages over energy, so counts and shares are approximate.", "A shell's centre is the mean energy of the middle 80% of its filled states, over all its element's atoms, and its marks are the means around their 10% and 90% points. Its count includes its share of the bonds, so a formally empty shell has one too.", "Energies are from the Fermi level, and states are counted down to −12 eV, or −17 for La 5d and B 2p. A shell may have gaps between its marks, so its centre is a mean and needn't be a level. Weight in a distant band can pull a mark far out, and the centre too.", "Densities of states are of both spins, and are converged to about 5%, except beside narrow peaks and in dips. Those at the Fermi level are averaged over about 0.1 eV, so beside a steep edge they take in its tail.", "The rest of the states lies in shells that aren't named, such as most elements' outer s, or in no orbital, as between the atoms. Most metals' empty p shells aren't projected on, so their neighbours' counts and shares take in part of that weight.", "The d shell of La is wide enough to take in part of the neighbours' states, so its weight in the filled states and at the Fermi level can be too high.", "The f shell of La is empty in the free atom, so its count is mixed in from other states, and its weight in the filled states and at the Fermi level depends much on the projection."], "values": {"filled_shells": {"La 5d": {"electrons_per_atom": 2.0, "centre_eV": -3.45, "lower_mark_eV": -5.7, "upper_mark_eV": -1.6}, "La 4f": {"electrons_per_atom": 0.2, "centre_eV": -2.81, "lower_mark_eV": -4.8, "upper_mark_eV": -1.6}, "Rh 4d": {"electrons_per_atom": 8.3, "centre_eV": -2.91, "lower_mark_eV": -5.2, "upper_mark_eV": -1.5}, "Pd 4d": {"electrons_per_atom": 9.1, "centre_eV": -4.09, "lower_mark_eV": -5.8, "upper_mark_eV": -2.3}, "B 2p": {"electrons_per_atom": 2.4, "centre_eV": -4.71, "lower_mark_eV": -6.5, "upper_mark_eV": -1.7}}, "states_at_the_fermi_level_per_eV_per_atom": 0.13, "mean_states_per_eV_per_atom_in_ranges_from_the_fermi_level": {"−1.5 to 0 eV": 0.38, "−0.3 to 0 eV": 0.086, "0 to 0.3 eV": 0.31, "0 to 1.5 eV": 0.54}, "shares_at_the_fermi_level_percent": {"Rh 4d": 35, "B 2p": 27, "Pd 4d": 11, "La 5d": 7, "La 4f": 2, "the rest": 18}, "states_at_the_fermi_level_per_eV_per_atom_of_its_element": {"La 5d": 0.047, "La 4f": 0.011, "Rh 4d": 0.11, "Pd 4d": 0.07, "B 2p": 0.17}}, "structure": {"cell": {"a": 4.275, "c": 4.314}, "sites": [["La", "1a", 0, 0, 0], ["Rh", "2e", 0, 0.5, 0.5], ["Pd", "1c", 0.5, 0.5, 0], ["B", "1d", 0.5, 0.5, 0.5]], "relaxed_in": "r²SCAN", "starting_structure": "a calculated one from the Open Quantum Materials Database"}, "ground_state": {"method": "r²SCAN", "program": "our DFT code", "energy_above_hull_meV_per_atom": 13, "magnetic_order": "none"}, "notes_on_the_results": {"notes": ["Within 1.5 eV of the Fermi level the density of states, per eV and atom and averaged over about 0.1 eV, is highest (1.13) at −1.25 eV. Within 1.5 eV of the Fermi level it is lowest (0.067) at −0.35 eV."]}, "run_times": {"this_property": ["Our DFT code, r²SCAN single point with density of states (5 atoms, 8×8×8 k-mesh, 15×15×15 k-mesh for the density of states): 24 s on 4 vCPUs (AMD EPYC)."]}}